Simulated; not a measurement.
{"formula": "Li2Mg2NiIrSn2", "space_group": "P-4m2", "property": "optical response and colour of a metal", "method": {"name": "r²SCAN", "program": "dft", "known_error": "In our tests on 21 metals, its reflectance near 633 nm missed the measured one by 4 percentage points in the median, but by 19 to 28 in copper, TiN and AuAl₂, and in an earlier test by 38 in VN."}, "notes": ["The spectrum is that of independent particles, without local fields or spin–orbit coupling. The free electrons' damping isn't calculated, but taken as 0.1 eV. The transitions between bands are smeared by 0.1 eV, and their lifetimes, which would smooth peaks and dips, are left out.", "A reflectance is a flat surface's at normal incidence, and the colour is that of its mirror reflection in daylight. They and ε are means over polarisations. The film is free-standing and has that mean ε, and the sunlight is AM1.5G. The sphere is far smaller than the wavelength, and a value for a range is a mean over photon energy. The dip is the lowest clear local minimum from 390 to 750 nm, and its place is only rough.", "The lowest plasmon is taken as the first energy at which ε₁ rises through zero with an ε₂ under 2, or under 5 if that zero is sharp. The strongest peak of energy loss can lie far higher. Over 8 eV ε₁ often grazes zero, so the plasmon can be many eV wide, and another zero could have counted. Its energy hasn't been tested against measurement."], "values": {"unscreened_plasma_energy_of_free_electrons_eV": 5.57, "least_unscreened_plasma_energy_over_polarisations_eV": 5.01, "polarisation_of_plasmon_and_onset": "across c", "lowest_plasmon_eV": 15.92, "interband_onset_eV": null, "reflectance_percent": {"450 nm": 32, "550 nm": 39, "633 nm": 45, "650 nm": 45}, "permittivity_at_633_nm": {"ε1": -1.6, "ε2": 8.9}, "dip_in_reflectance": {"wavelength_nm": 470, "reflectance_percent": 32}, "interband_ε2": {"0.5 eV": 70, "0.75 eV": 22, "1 eV": 9.5, "1.25 eV": 5.1, "1.5 eV": 4.9, "2 eV": 8.5, "3 eV": 11, "5 eV": 8.2}, "plasmonic_quality_−ε1/ε2_at_633_nm": 0.18, "colour_CIELAB": {"L*": 69, "a*": 4, "b*": 8, "C*": 9}, "sunlight_absorbed_by_an_opaque_piece_percent": 39, "daylight_through_a_10_nm_film_percent": 47, "width_of_hyperbolic_range_eV": 0.0, "absorption_of_a_small_sphere_in_water_um2_per_um3": {"400 to 700 nm": 22, "700 to 1350 nm": 9.8}, "mean_interband_ε2_from_800_to_2500_nm": 16}, "structure": {"cell": {"a": 4.475, "c": 6.311}, "sites": [["Li", "1a", 0, 0, 0], ["Li", "1c", 0.5, 0.5, 0.5], ["Mg", "2g", 0, 0.5, 0.2495], ["Ni", "1b", 0.5, 0.5, 0], ["Ir", "1d", 0, 0, 0.5], ["Sn", "2g", 0, 0.5, 0.7571]], "relaxed_in": "r²SCAN", "starting_structure": "a calculated one from the Open Quantum Materials Database"}, "ground_state": {"method": "r²SCAN", "program": "dft", "energy_above_hull_meV_per_atom": 4, "magnetic_order": "none"}, "notes_on_the_results": {"notes": ["The free electrons' plasma energy is 5.57 eV (5.8 across c and 5.0 along c). The plasmon is given for light polarised across c, where the crystal conducts best. That polarisation's ε₁ first rises through zero at 2.11 eV, but with an ε₂ of 9.3 that is too damped to count as a plasmon. The lowest zero that is sharp, or has little loss, is the plasmon at 15.92 eV.", "Up to 8 eV, the mean ε₂ of the transitions between bands has local peaks of 12 at 3.4 eV and 10 at 6.1 eV. For light polarised across c, the ε₂ of the transitions between bands is already over 1 at 0.3 eV, the lowest energy that is looked at, so no onset is given. A clear window, in which it stays under 1 just above the plasmon, is looked for only where the plasmon lies under 5 eV.", "At 633 nm, depending on the polarisation, it reflects 42% across c and 50% along c, a contrast of 8 points.", "Between 0.5 and 5 eV, a small sphere of it in water absorbs with its most prominent peak at 2.26 eV, where its cross-section for each volume is 26 μm² per μm³ and ε is −0.76 + 5.9i for the polarisation that absorbs most. By 5 eV that cross-section has risen further, to 46. The sphere's plasmon needs ε₁ near −3.5 and a small ε₂.", "From 2.12 eV to 2.31 eV, ε₁ is negative for one polarisation and positive for another, and that is the widest of several such stretches. But to count as hyperbolic it has to be larger in size than ε₂ in both, and no such range is 0.05 eV wide. Within that stretch it comes nearest at 2.30 eV, where ε is 0.33 + 9.0i across c and −0.24 + 5.7i along c."]}, "run_times": {"this_property": ["r²SCAN single point with independent-particle optics (8 atoms, 490 k-points, 245-point k-mesh for the optics, 95 bands, k·p interpolation between the k-points): 29 s on 4 vCPUs (AMD EPYC)."]}}